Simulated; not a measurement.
{"material": "amorphous SiO₂/largely crystalline HfO₂ with an oxide layer of 50% C and 50% Ca", "family": "dipole layers between amorphous silica and largely crystalline hafnia", "design": {"dopant": "C", "codopant": "Ca", "share": 50}, "added_cations_1e14_per_cm2": {"C": 3.63, "Ca": 3.63}, "method": "Learned potentials made this structure. NEP89 quenched the two films, and PET-MAD relaxed them, and then, with every mass set to 25 u, melted the middle of the stack at 5000 K, held it at 3200 K for 4.5 ps, cooled it to 1400 K in 9 ps and then to 100 K, and relaxed it. r²SCAN at 500 eV (PAW, Γ point, dipole correction) then relaxed it for up to 12 steps, towards 0.12 eV/Å. Atoms tagged 0 stayed where the potentials put them, and those tagged 2 moved as one body. The undoped stacks' and crystalline oxides' values were calculated beforehand in the DFT code, with the same PAW files. A threshold shift is the vacuum step of a blank, which is the same stack with a layer of HfO₂, less this stack's. In trials with C alone, no chain of bonds joined the silica to the hafnia in 12 of 16 cells. The shift of such a cell is that of two separate faces with the oxide between them, and not of a bonded gate stack. About half of the carbon was free CO₂.", "check_against_measurements": "This method missed its check: for six elements, differences between mean shifts were 0.32 V off, where 0.25 was allowed and predicting no change gives 0.44. That supports a large change's direction, and not its size. The other quantities are unchecked. No measured shift was compared for C. No measured shift was compared for Ca.", "limits": "There is no silicon channel, gate metal or fixed charge, and the layer was put at the interface by hand. The potentials have no explicit long-range electrostatics. PET-MAD's energies favour large dipoles more than r²SCAN's do, so it probably exaggerates differences between layers. The slab's free faces can set its gap. The melt's height is fixed by an assumed volume for each oxide, which the added thickness mostly repeats.", "note": "This is one small glass. Its step scatters from glass to glass by 0.6 to 1.2 V, depending on the layer, so only the mean of many is a prediction. A state's shares are as the DFT code divides it among the atoms, and another division would give other shares.", "zero_of_the_shifts": "The blank only adds HfO₂ to HfO₂, which should shift nothing, yet its vacuum step lies 0.26 ± 0.05 V from that of the stack with no layer, for an unknown cause. So the zero of these shifts is unsure by about that much, and those from the blank were mostly more negative than the measured ones.", "threshold_shift_of_all_cells_V": {"mean": -0.777, "standard_error": 0.092, "cells": 124, "mean_from_the_stack_with_no_layer": -0.517}, "r2SCAN": {"vacuum_step_hafnia_less_silica_eV": 0.68, "slab_gap_eV": 3.566, "highest_filled_state_shares": {"Si": 0.0, "O": 0.95, "Hf": 0.05, "Ca": 0.0, "C": 0.0}, "lowest_empty_state_shares": {"Si": 0.31, "O": 0.69, "Hf": 0.0, "Ca": 0.01, "C": 0.0}, "threshold_shift_V": -1.928, "largest_force_left_eV_per_angstrom": 0.776, "dopants": {"C": {"effective_coordination_number": 2.47, "oxygen_bond_angstrom": 1.225, "share_of_its_oxygens_on_Si": 0.0, "share_of_its_oxygens_on_Hf": 0.3}, "Ca": {"effective_coordination_number": 4.72, "oxygen_bond_angstrom": 2.357, "share_of_its_oxygens_on_Si": 0.25, "share_of_its_oxygens_on_Hf": 0.5}}, "Si_O_Si_bridges": 47, "oxygens_on_one_Si": 2, "O_O_bonds": 0}, "structure_from_the_learned_potentials": {"cell_angstrom": [10.5, 10.5, 29.0], "elements": "Si O O O O O O Si O Si O O Si O Si Si O O O O O O O Si O Si Si Si O Si O O Si O Si O O O Si Si O O O O O O Si Si O O O O O O Si Si O O O O O Si Si O O O O Si O Si O Si Hf O O Hf O O Hf Hf Hf O O Hf O O Hf O O O O O O Hf Hf O O Hf O O O O O O O O Hf O O Hf O O Hf Hf O O Hf O O O O O O Hf O Hf O O O Hf O O O Hf Hf Hf Hf O O O O O Hf Hf O O Ca O Ca Ca C O Ca O O O O C O O C C O O", "tags": "11101010101011101001100101010110001111101001011000011100110100110100000121111222111222112121221211121112111222122122121122212111121221212121222211111111111111111111", "positions_angstrom": [[7.307, 4.007, 11.654], [2.525, 10.298, 11.124], [0.131, 5.342, 13.871], [4.388, 4.452, 5.9], [3.95, 6.011, 12.702], [7.135, 4.186, 5.833], [2.274, 2.406, 11.689], [8.097, 5.47, 6.209], [6.996, 2.439, 11.935], [2.338, 1.19, 5.645], [6.401, 1.241, 9.659], [5.652, 2.505, 7.278], [5.609, 7.315, 9.441], [7.04, 6.563, 9.65], [9.966, 5.164, 12.438], [0.326, 8.301, 8.27], [8.221, 8.356, 11.585], [5.387, 7.601, 7.878], [7.51, 8.94, 6.812], [6.676, 10.316, 12.023], [4.725, 2.989, 18.004], [2.685, 3.723, 7.613], [7.8, 0.941, 7.402], [1.528, 3.605, 10.82], [9.202, 10.196, 5.256], [6.209, 1.181, 11.283], [0.176, 9.542, 5.588], [3.317, 6.244, 11.23], [9.549, 5.746, 5.508], [3.202, 1.252, 10.952], [2.487, 7.62, 11.405], [5.148, 8.707, 5.616], [6.307, 1.23, 8.05], [0.181, 9.492, 7.202], [1.759, 8.913, 10.794], [6.086, 5.0, 11.947], [9.597, 8.082, 9.316], [4.375, 6.458, 10.028], [7.356, 5.157, 8.926], [5.132, 10.328, 5.873], [8.475, 4.552, 12.636], [1.743, 5.409, 5.673], [5.978, 4.854, 8.114], [2.402, 4.961, 10.776], [0.517, 6.892, 7.48], [3.35, 1.687, 9.387], [5.557, 6.053, 13.104], [0.481, 6.482, 5.906], [0.49, 7.967, 5.12], [2.345, 2.781, 5.187], [3.814, 0.568, 5.327], [5.801, 8.66, 10.322], [1.616, 8.699, 9.19], [0.233, 3.875, 11.736], [2.765, 4.144, 6.042], [6.256, 7.944, 6.548], [7.742, 4.095, 10.077], [6.034, 7.625, 12.746], [8.501, 5.274, 7.784], [4.636, 1.33, 11.631], [6.557, 0.323, 5.21], [7.849, 10.387, 6.141], [6.659, 8.718, 11.711], [0.277, 8.94, 11.476], [1.267, 0.123, 5.015], [1.128, 2.919, 9.402], [5.297, 0.058, 7.498], [2.272, 2.344, 8.358], [1.971, 1.234, 7.228], [5.749, 4.013, 6.724], [7.004, 6.656, 5.929], [9.604, 7.929, 10.941], [9.974, 2.261, 23.549], [4.638, 0.66, 19.76], [9.726, 2.286, 18.371], [0.469, 5.74, 19.78], [1.885, 0.409, 20.245], [3.576, 4.01, 23.976], [2.134, 7.508, 22.454], [4.725, 5.758, 23.542], [3.207, 4.085, 18.753], [7.208, 9.289, 18.316], [1.858, 7.512, 20.329], [9.973, 5.76, 23.558], [5.974, 5.759, 21.957], [6.016, 0.508, 23.924], [0.58, 2.262, 19.86], [9.872, 4.027, 20.175], [8.825, 7.511, 23.985], [1.463, 7.512, 15.432], [8.828, 0.517, 23.984], [7.213, 2.25, 18.548], [8.826, 4.009, 23.98], [4.723, 9.256, 23.548], [0.46, 9.274, 19.83], [0.724, 9.254, 21.973], [2.132, 2.27, 18.487], [8.471, 3.953, 18.702], [7.123, 4.11, 20.287], [0.768, 4.012, 23.922], [8.99, 7.605, 16.375], [1.854, 4.036, 20.327], [9.853, 0.518, 20.165], [3.252, 9.257, 22.16], [9.859, 7.509, 19.77], [1.833, 9.132, 18.297], [3.192, 7.487, 18.78], [8.504, 2.262, 22.16], [0.768, 0.51, 23.923], [7.39, 7.51, 22.451], [7.116, 7.497, 20.221], [3.576, 7.508, 23.975], [9.975, 9.26, 23.56], [5.826, 5.828, 19.834], [8.503, 9.262, 22.173], [3.248, 5.759, 22.159], [8.424, 0.589, 18.694], [0.731, 2.259, 21.967], [4.55, 4.123, 20.252], [7.126, 0.434, 20.327], [0.722, 5.763, 21.971], [3.255, 2.257, 22.166], [6.017, 4.015, 23.923], [5.7, 2.396, 19.799], [3.577, 0.506, 23.979], [5.819, 9.266, 19.798], [9.714, 9.52, 18.145], [1.223, 0.712, 15.12], [2.644, 2.41, 15.359], [7.391, 0.511, 22.456], [4.43, 5.818, 18.2], [8.502, 5.762, 22.17], [6.016, 7.505, 23.919], [8.444, 7.556, 18.264], [7.388, 4.012, 22.451], [3.073, 0.336, 18.508], [4.723, 2.259, 23.555], [4.8, 10.057, 14.325], [5.977, 2.265, 21.972], [1.941, 5.781, 18.361], [0.767, 7.511, 23.932], [5.977, 9.255, 21.966], [2.138, 4.008, 22.45], [2.14, 0.507, 22.452], [8.525, 1.31, 16.301], [2.638, 5.516, 15.396], [0.974, 2.892, 13.958], [2.979, 0.507, 16.472], [9.228, 5.483, 15.675], [5.743, 4.608, 16.541], [8.744, 2.516, 15.99], [5.927, 5.593, 14.57], [10.399, 9.411, 16.073], [9.685, 5.528, 18.091], [8.036, 3.556, 16.502], [4.254, 8.112, 15.46], [7.138, 5.729, 18.182], [4.532, 9.092, 14.901], [4.349, 9.146, 18.312], [9.969, 6.407, 11.396], [2.052, 6.508, 15.386], [2.287, 1.232, 15.65], [9.643, 2.899, 15.177], [4.597, 7.49, 20.19]]}, "structure_after_r2SCAN": {"cell_angstrom": [10.5, 10.5, 29.0], "elements": "Si O O O O O O Si O Si O O Si O Si Si O O O O O O O Si O Si Si Si O Si O O Si O Si O O O Si Si O O O O O O Si Si O O O O O O Si Si O O O O O Si Si O O O O Si O Si O Si Hf O O Hf O O Hf Hf Hf O O Hf O O Hf O O O O O O Hf Hf O O Hf O O O O O O O O Hf O O Hf O O Hf Hf O O Hf O O O O O O Hf O Hf O O O Hf O O O Hf Hf Hf Hf O O O O O Hf Hf O O Ca O Ca Ca C O Ca O O O O C O O C C O O", "tags": "11101010101011101001100101010110001111101001011000011100110100110100000121111222111222112121221211121112111222122122121122212111121221212121222211111111111111111111", "positions_angstrom": [[7.261, 4.027, 11.586], [2.583, 10.274, 11.094], [-0.045, 5.345, 13.851], [4.388, 4.452, 5.9], [3.964, 6.043, 12.693], [7.135, 4.186, 5.833], [2.184, 2.377, 11.64], [8.097, 5.47, 6.209], [6.986, 2.471, 11.919], [2.338, 1.19, 5.645], [6.386, 1.256, 9.656], [5.652, 2.505, 7.278], [5.607, 7.332, 9.443], [7.037, 6.567, 9.645], [9.922, 5.229, 12.372], [0.326, 8.301, 8.27], [8.233, 8.45, 11.556], [5.387, 7.601, 7.878], [7.51, 8.94, 6.812], [6.625, 10.355, 12.015], [4.179, 3.036, 17.618], [2.685, 3.723, 7.613], [7.8, 0.941, 7.402], [1.494, 3.608, 10.799], [9.202, 10.196, 5.256], [6.176, 1.224, 11.283], [0.176, 9.542, 5.588], [3.3, 6.241, 11.229], [9.549, 5.746, 5.508], [3.176, 1.267, 10.951], [2.436, 7.596, 11.404], [5.148, 8.707, 5.616], [6.307, 1.23, 8.05], [0.181, 9.492, 7.202], [1.774, 8.915, 10.776], [6.006, 4.997, 11.804], [9.576, 8.125, 9.283], [4.356, 6.506, 10.032], [7.352, 5.164, 8.918], [5.132, 10.328, 5.873], [8.398, 4.689, 12.513], [1.743, 5.409, 5.673], [5.978, 4.854, 8.114], [2.411, 4.942, 10.774], [0.517, 6.892, 7.48], [3.345, 1.689, 9.38], [5.586, 6.076, 12.988], [0.481, 6.482, 5.906], [0.49, 7.967, 5.12], [2.345, 2.781, 5.187], [3.814, 0.568, 5.327], [5.83, 8.707, 10.262], [1.628, 8.68, 9.172], [0.168, 3.934, 11.652], [2.765, 4.144, 6.042], [6.256, 7.944, 6.548], [7.738, 4.066, 10.022], [6.047, 7.64, 12.645], [8.501, 5.274, 7.784], [4.61, 1.398, 11.625], [6.557, 0.323, 5.21], [7.849, 10.387, 6.141], [6.661, 8.774, 11.665], [0.28, 9.012, 11.413], [1.267, 0.123, 5.015], [1.109, 2.931, 9.365], [5.297, 0.058, 7.498], [2.272, 2.344, 8.358], [1.971, 1.234, 7.228], [5.749, 4.013, 6.724], [7.004, 6.656, 5.929], [9.604, 8.0, 10.907], [9.436, 2.354, 23.137], [4.099, 0.743, 19.373], [9.206, 2.378, 17.946], [-0.068, 5.82, 19.379], [1.353, 0.49, 19.826], [3.038, 4.102, 23.564], [1.596, 7.601, 22.042], [4.187, 5.85, 23.13], [2.675, 4.166, 18.36], [6.642, 9.35, 17.875], [1.33, 7.619, 19.904], [9.434, 5.853, 23.146], [5.436, 5.852, 21.545], [5.478, 0.6, 23.512], [0.044, 2.336, 19.441], [9.346, 4.095, 19.787], [8.287, 7.604, 23.573], [1.535, 7.354, 15.274], [8.29, 0.61, 23.572], [6.679, 2.35, 18.183], [8.288, 4.101, 23.568], [4.185, 9.348, 23.136], [-0.083, 9.364, 19.438], [0.186, 9.346, 21.561], [1.591, 2.34, 18.035], [7.956, 4.032, 18.323], [6.59, 4.212, 19.887], [0.229, 4.104, 23.51], [8.572, 7.66, 15.998], [1.323, 4.111, 19.904], [9.316, 0.613, 19.73], [2.714, 9.35, 21.748], [9.331, 7.585, 19.39], [1.26, 9.224, 17.834], [2.666, 7.563, 18.379], [7.966, 2.354, 21.748], [0.23, 0.603, 23.51], [6.852, 7.603, 22.039], [6.593, 7.58, 19.797], [3.038, 7.601, 23.563], [9.437, 9.352, 23.148], [5.303, 5.912, 19.43], [7.965, 9.355, 21.761], [2.71, 5.851, 21.747], [7.875, 0.668, 18.25], [0.193, 2.352, 21.555], [4.014, 4.203, 19.852], [6.59, 0.501, 19.899], [0.184, 5.856, 21.559], [2.717, 2.35, 21.754], [5.479, 4.108, 23.511], [5.167, 2.476, 19.418], [3.039, 0.599, 23.567], [5.294, 9.343, 19.39], [9.148, 9.552, 17.779], [0.831, 0.661, 14.83], [2.366, 2.27, 14.822], [6.852, 0.604, 22.044], [3.898, 5.878, 17.803], [7.964, 5.854, 21.758], [5.478, 7.598, 23.506], [7.938, 7.645, 17.874], [6.849, 4.104, 22.039], [2.565, 0.435, 18.124], [4.185, 2.351, 23.143], [5.454, 9.96, 14.902], [5.439, 2.358, 21.56], [1.403, 5.859, 17.952], [0.228, 7.603, 23.52], [5.439, 9.347, 21.554], [1.6, 4.101, 22.038], [1.602, 0.6, 22.04], [7.861, 1.322, 16.012], [2.524, 5.257, 15.179], [0.448, 2.806, 13.894], [2.679, 0.457, 16.067], [8.451, 5.574, 15.226], [5.247, 4.595, 16.245], [8.108, 2.494, 15.618], [6.141, 5.614, 14.394], [10.256, 9.245, 15.92], [9.139, 5.621, 17.724], [7.521, 3.589, 16.137], [4.544, 7.894, 15.502], [6.604, 5.781, 17.76], [5.003, 8.939, 15.227], [3.796, 9.227, 17.939], [9.979, 6.485, 11.351], [2.001, 6.291, 15.208], [1.974, 1.142, 15.236], [8.934, 2.754, 14.688], [4.065, 7.559, 19.78]]}, "run_times": ["melt and quench of 2 cells with the learned potential PET-MAD, 64 runs (164 atoms): 2,156 to 4,932 s each on 4 vCPUs (AMD EPYC, Intel Xeon).", "r²SCAN relaxation, 125 runs (164 atoms): 141 to 1,114 s each on 16 vCPUs (AMD EPYC, Intel Xeon).", "HSE06 single point, 4 runs (164 atoms): 451 to 696 s each on 16 vCPUs (AMD EPYC)."]}